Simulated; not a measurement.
{"formula": "CuInTe2", "space_group": "I-42d", "property": "a calculation that gave no result", "of": "the paramagnet's gap, local moments and mass enhancement, from its d electrons' repulsion", "method": {"name": "DFT+DMFT, starting from the crystal as relaxed in r²SCAN+rVV10", "program": "Quantum ESPRESSO 7.5", "settings": {"double_counting": "fixed", "bands": "pbesol", "kelvin": 600, "anion_u": true}, "in_general": "Dynamical mean-field theory solves open d shells' density–density repulsion by quantum Monte Carlo, without magnetic order, spin–orbit coupling or correlations between atoms. It starts from DFT, with a fixed U lowering anions' p levels. U is from linear response (±0.5 eV), and J 70% of the atom's. Gaps are mostly within 1 eV of measurement (Fe₂O₃'s is nearly doubled), γ within about threefold. Some Mott insulators stay metallic. This calculation starts from PBEsol's bands. In our tests its gaps on r²SCAN's and PBEsol's bands differed by up to about 0.8 eV, either way. On r²SCAN's its γ was lower in 9 of 10 metals, typically by 15%, and so further below measurement in 8. On r²SCAN's bands over a third of the high-spin oxides of Mn, Fe and Co didn't settle, and so got no values. On PBEsol's, the fluoride MnF₂'s gap is 2 to 4 eV too narrow. Quantum ESPRESSO gives the bands and U. TRIQS gives the orbitals and lattice sums, and w2dynamics the Monte Carlo, which TRIQS repeats. Our own scripts run the loop, fit the self-energy, and derive gaps, masses and γ."}, "notes": ["Its times may leave out other runs that it had begun."], "structure": {"cell": {"a": 6.199, "c": 12.415}, "sites": [["Cu", "4a", 0, 0, 0], ["In", "4b", 0, 0, 0.5], ["Te", "8d", 0.2156, 0.25, 0.125]], "relaxed_in": "r²SCAN+rVV10", "starting_structure": "a measured one from the Crystallography Open Database"}, "notes_on_the_results": {"notes": ["In PBEsol without spin, the d shell of Cu has under 0.25 states in the nearest 1.5 eV of the filled bands or of the empty ones. That is this method's cut-off, so it finds no open shell to correlate."]}, "run_times": {"this_calculation": ["Quantum ESPRESSO, PBEsol ground state with its orbital projections (8 atoms): 11 s on 16 vCPUs (Intel Xeon)."]}}